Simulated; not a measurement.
{"formula": "YFeIrO6", "space_group": "P-31c", "property": "a calculation that gave no result", "of": {"calculation": "magnetocrystalline anisotropy", "settings": {"functional": "r2SCAN", "self-consistent": false}}, "method": {"name": "magnetocrystalline anisotropy, for the crystal as relaxed in r²SCAN+U (U = 2.5 eV on Fe)", "program": "dft"}, "notes": ["The remaining notes are on the crystal's structure and ground state.", "The magnetic orders were compared without spin–orbit coupling, which is strong on Ir, and can change which is lowest.", "r²SCAN+U can choose the wrong magnetic order, or give one to a crystal that really has none."], "caution": "The crystal's structure or ground state is in some doubt; see the notes after the results.", "structure": {"cell": {"a": 5.292, "c": 8.571}, "sites": [["Y", "2c", "1/3", "2/3", 0.25], ["Fe", "2b", 0, 0, 0], ["Ir", "2d", "2/3", "1/3", 0.25], ["O", "12i", 0.0434, 0.353, 0.6228]], "relaxed_in": "r²SCAN+U (U = 2.5 eV on Fe)", "starting_structure": "a calculated one from the Alexandria database"}, "ground_state": {"method": "r²SCAN+U", "program": "dft", "energy_above_hull_meV_per_atom": 168, "magnetic_order": "ferrimagnetic"}, "notes_on_the_results": {"notes": ["The anisotropy is not settled, since the spins' response to spin–orbit coupling comes out unstable. An unstable response may be the method's fault, or the calculated collinear order may be no minimum.", "The remaining notes are on the crystal's structure and ground state.", "The crystal has moments on Ir, which has no U, and in our tests on such compounds so narrow a gap in r²SCAN+U was typically a seventh of HSE06's."]}, "run_times": {"this_calculation": ["r²SCAN single point with force-theorem magnetic anisotropy, stopped by an error, 3 runs (18 atoms, 81 k-points, spin-polarised): 25 to 41 s each on 16 vCPUs (AMD EPYC), summing to 98 s."]}}